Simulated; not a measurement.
{"formula": "NaTlWCl6", "space_group": "P-31c", "property": "a calculation that gave no result", "of": {"calculation": "magnetocrystalline anisotropy", "settings": {"functional": "r2SCAN", "self-consistent": false}}, "method": {"name": "magnetocrystalline anisotropy, for the crystal as relaxed in r²SCAN+U+rVV10 (U = 3 eV on W)", "program": "dft"}, "notes": ["The remaining notes are on the crystal's structure and ground state.", "The magnetic orders were compared without spin–orbit coupling, which is strong on W, and can change which is lowest.", "r²SCAN+U+rVV10 can choose the wrong magnetic order, or give one to a crystal that really has none."], "caution": "The crystal's structure or ground state is in some doubt; see the notes after the results.", "structure": {"cell": {"a": 6.833, "c": 13}, "sites": [["Na", "2c", "1/3", "2/3", 0.25], ["Tl", "2b", 0, 0, 0], ["W", "2d", "2/3", "1/3", 0.25], ["Cl", "12i", 0.0406, 0.3878, 0.6427]], "relaxed_in": "r²SCAN+U+rVV10 (U = 3 eV on W)", "starting_structure": "a calculated one from the Alexandria database"}, "ground_state": {"method": "r²SCAN+U+rVV10", "program": "dft", "energy_above_hull_meV_per_atom": 61, "magnetic_order": "antiferromagnetic"}, "notes_on_the_results": {"notes": ["The anisotropy is not settled, since the spins' response to spin–orbit coupling could not be solved in second variation. Self-consistent runs, which don't need that response, weren't made.", "The remaining notes are on the crystal's structure and ground state.", "The gap in r²SCAN+U+rVV10 may be too narrow, but a U on Mo or W can also open a gap in a crystal that is really a metal."]}, "run_times": {"this_calculation": ["r²SCAN single point with force-theorem magnetic anisotropy, stopped by an error (18 atoms, 32 k-points, spin-polarised): 85 s on 16 vCPUs (Intel Xeon).", "r²SCAN single point, 2 runs (18 atoms, spin-polarised): 51 s (32 k-points) and 82 s (48 k-points) on 4 vCPUs (Intel Xeon).", "pymatgen, Ewald sums of magnetic dipoles: 1 s on 4 vCPUs (Intel Xeon).", "Together these used 32 vCPU-minutes."]}}